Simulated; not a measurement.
{"step": "BH2* → BH* + H*", "face": "Ru(0001)", "about": "Part of a network of reactions for the thermal atomic layer deposition of Ru on itself. The slab was cut from the crystal at rev-vdW-DF2's lattice (a = 2.711, c = 4.276 Å), and is 6.4 Å thick, with its lowest 50% of atoms held. In rev-vdW-DF2's tests of this slab with Cl, CO and an adatom, a finer k-mesh than the energies' moved an energy of adsorption by up to 0.01 eV (0.5%), a wider cell (where the site was the same) by 0.01 eV (0.6%), and more held layers by 0.07 eV (3.3%), where the percentages are of those energies' mean size.", "method": "Plane-wave PAW DFT in our DFT code. rev-vdW-DF2 made the structures and vibrations, from starts that learned potentials proposed, and r²SCAN+rVV10, optB88-vdW and RPBE are single points on those structures. optB88-vdW is close kin to rev-vdW-DF2, so their agreement shows little, and RPBE has no dispersion, so it binds large fragments too weakly. A star marks what is adsorbed. Each fragment is alone in its cell on a clean face, where a film that grows is crowded and rough. Energies are electronic, with no zero-point energy unless they say so. The slab is Ru64, with its lowest 32 atoms held, in a cell of 1.02 nm² by 22.5 Å, with a dipole correction. Its k-mesh is 2×2 shifted for structures and 3×3 shifted for energies, which are extrapolated from a Gaussian smearing of 0.2 eV. Each energy had a search for lower electronic states. rev-vdW-DF2's also tested for a magnet, and the other methods have spin only where it found one. Wavenumbers are with the slab held still, so by the reduced mass the stretch of a bond to one of its atoms is too low, by up to about half where that atom is much the lighter. Reactants and products are each at their lowest found, and apart, from runs that aren't among those timed here. Atoms count as bonded within 1.22 times the sum of their covalent radii plus 0.1 Å, and hollows of different stacking aren't told apart.", "search": "The learned potential PET-MAD began 18 scans and 40 guesses with the bonds half made, and refined the lowest, which it also tried at 24 other places. Another learned potential climbed from 32 copies of the lowest tops. DFT tried 3 of the lowest paths, and a lower one may exist. Moves between sites and conformers are taken to be faster than the step. One calculator jumped between all these structures, which is the likely cause of any warning on its trajectory's energy.", "known_errors": ["Against 15 barriers of small molecules on Ru, Rh, Ir and NiAl, derived from measurements (three are those of functionals that match molecular beams, one of them RPBE), the mean absolute error was 0.41 eV (46% of the mean size) in rev-vdW-DF2, 0.50 (55%) in r²SCAN+rVV10, 0.35 (39%) in optB88-vdW and 0.16 (18%) in RPBE. On average rev-vdW-DF2 put the 7 from the gas 0.56 eV (77%) too low, the 5 splittings on the surface 0.29 eV (31%) too low and the 3 recombinations 0.28 eV (22%) too high. In rev-vdW-DF2, 29 differences between them of over 0.2 eV (0.87 on average) were 58% off, and 86% had the right sign. So rev-vdW-DF2 missed our pass mark (0.2 eV and 25%, with differences under 50% off and 85% right in sign). RPBE met it. Trends between faces are barely tested. No measured case had a halogen, a precursor or a large ligand, or was on Mo or a silicide.", "A random 162 steps were searched again on PET-MAD alone, about three times as hard and from another seed. In rev-vdW-DF2 its top was over 0.1 eV lower (about 14% of a typical barrier) in 24, and that much higher in 11. Only 10 of the lower ones were converged saddles that lead to the products, and those were at most 0.5 eV lower.", "As a test of the program alone, VASP made r²SCAN+rVV10 single points on the same structures for 1099 steps of smaller fragments without spin. Its barriers differed from our DFT code's by a mean 0.004 eV (0.6% of their mean size), and by at most 0.03."], "outcome": "The top is a saddle that was converged on DFT's forces, with a negative curvature along its mode. DFT relaxations from its two sides gave the structures before and after it. Those could stop at 0.05 eV/Å, so either may be a shelf and no true minimum.", "top_above_the_reactants_eV": {"rev-vdW-DF2": 0.19, "r²SCAN+rVV10": 0.23, "optB88-vdW": 0.14, "RPBE": 0.12, "range": "0.11 eV, 65% of their mean size (0.09 eV without RPBE)"}, "reaction_energy_eV": {"rev-vdW-DF2": -0.04, "r²SCAN+rVV10": -0.01, "optB88-vdW": -0.07, "RPBE": -0.07, "range": "0.06 eV, of values near zero (0.06 eV without RPBE)", "signs": "too near zero to tell"}, "rates": {"about": "By transition-state theory, at kT/h over the highest in free energy of the top and the two sides, with no tunnelling, diffusion or count of equivalent paths. Where two fragments meet, a constant is per site, and is to be multiplied by both coverages. The adsorbate's atoms vibrate harmonically on a rigid slab, with imaginary modes and those under 50 cm⁻¹ raised to that, which understates the entropy of what is loosely bound.", "°C": [200, 300, 400], "forward": {"rev-vdW-DF2_zero_point_change_to_the_top_eV": -0.08, "rev-vdW-DF2_prefactor_over_the_top_at_300_°C_per_s": "3.2e+13", "log10_rate_constant_per_s": {"rev-vdW-DF2": [12.2, 12.5, 12.8], "r²SCAN+rVV10": [11.8, 12.2, 12.5], "optB88-vdW": [12.7, 12.9, 13.1], "RPBE": [12.9, 13.1, 13.1], "range": [1.1, 0.9, 0.6], "range_without_RPBE": [0.9, 0.7, 0.6]}}, "backward": {"rev-vdW-DF2_zero_point_change_to_the_top_eV": -0.02, "rev-vdW-DF2_prefactor_over_the_top_at_300_°C_per_s": "1.6e+13", "log10_rate_constant_per_s": {"rev-vdW-DF2": [11.0, 11.4, 11.7], "r²SCAN+rVV10": [10.8, 11.3, 11.7], "optB88-vdW": [11.1, 11.6, 11.9], "RPBE": [11.2, 11.7, 11.9], "range": [0.4, 0.4, 0.2], "range_without_RPBE": [0.3, 0.3, 0.2]}}}, "in_rev-vdW-DF2": {"apart": {"BH2*": "B to 3 Ru; H to 1 Ru (×2)", "BH*": "B to 3 Ru", "H*": "H to 3 Ru"}, "along_the_path": {"before": {"eV_against_the_top_on_the_structures_mesh": -0.13, "parting_B1–H2_Å": 1.39, "bonded": "B to 3 Ru; H to 1 Ru"}, "top": {"eV_against_the_top_on_the_structures_mesh": 0.0, "parting_B1–H2_Å": 2.13, "bonded": "B to 3 Ru; H to 1 Ru"}, "after": {"eV_against_the_top_on_the_structures_mesh": -0.21, "parting_B1–H2_Å": 3.18, "bonded": "B to 3 Ru; H to 3 Ru"}}, "at_the_top": {"bonds_to_the_slab_Å": {"B1–Ru(s)": [2.08, 2.15, 2.16], "H2–Ru(s)": [1.64]}, "own_bonds_Å": {"B1–H3": 1.21}, "bader_charge_e": -0.12, "bader_charges_e": {"B1": 0.57, "H2": -0.13, "H3": -0.55}, "work_function_eV": {"clean": 5.3, "with_it": 5.35}, "d_band_centre_of_the_bonded_atoms_when_clean_eV": -1.46, "largest_move_of_a_slab_atom_Å": 0.1, "wavenumbers_cm-1": "282i 234 267 315 470 488 651 1864 2510", "structure_Å": "B1 0.00 0.00 1.42; H2 -0.08 2.12 1.61; H3 -0.03 -0.22 2.60; Ru(s) -1.43 -0.88 0.06; Ru(s) 1.41 -0.88 0.05; Ru(s) 0.00 1.58 0.06"}}, "run_times": ["a search for a fragment's poses with the learned potential PET-MAD (67 atoms): 75 s on 16 vCPUs (AMD EPYC).", "a search for a step's saddles with the learned potential PET-MAD (67 atoms): 287 s on 16 vCPUs (AMD EPYC).", "rev-vdW-DF2 search for a saddle and its ends in our DFT code, with the learned potential PET-MAD choosing the steps (67 atoms): 508 s on 16 vCPUs (AMD EPYC).", "rev-vdW-DF2 relaxation of a slab in our DFT code (64 atoms): 29 s on 16 vCPUs (AMD EPYC).", "rev-vdW-DF2 single point on a slab in our DFT code, with a search for lower electronic states, 3 runs (64 to 67 atoms): 16 to 317 s each on 16 vCPUs (AMD EPYC, Intel Xeon).", "r²SCAN+rVV10 single point on a slab in our DFT code, with a search for lower electronic states, 2 runs (64 to 67 atoms): 115 to 130 s each on 16 vCPUs (AMD EPYC).", "optB88-vdW single point on a slab in our DFT code, with a search for lower electronic states, 2 runs (64 to 67 atoms): 32 to 238 s each on 16 vCPUs (AMD EPYC, Intel Xeon).", "RPBE single point on a slab in our DFT code, with a search for lower electronic states, 2 runs (64 to 67 atoms): 24 to 109 s each on 16 vCPUs (AMD EPYC, Intel Xeon).", "searches for saddles and their ends with a learned potential, and not DFT (67 atoms): 14 s on one shared H100.", "rev-vdW-DF2 force constants of an adsorbate by finite differences in our DFT code (67 atoms): 912 s on 16 vCPUs (Intel Xeon)."]}